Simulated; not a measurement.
{"formula": "PbPuO4", "space_group": "Pbcm", "property": "electric field gradients and quadrupole couplings", "method": {"name": "r²SCAN+U (U = 1 eV on Pu)", "program": "dft", "known_error": "In our tests on 74 crystals, none a known magnet or with a U, 83 quadrupole couplings lay typically 10% from the measured ones, but small ones can be far off, and in four salts with nearly degenerate d orbitals Fe's Mössbauer splittings were mostly 1.6 to 3 times too large."}, "notes": ["The gradients are for atoms at rest. Vzz is the tensor's principal value of largest size. A coupling is the size of eQVzz/h, for the isotope's tabulated quadrupole moment Q (Stone, IAEA, INDC(NDS)-0833, 2021). A site's number counts its element's sites in the structure's order.", "Spin–orbit coupling is left out, which can move the gradients at and beside Pb and Pu. In our tests it moved some heavy elements' by next to nothing, and Bi's in Bi₂Se₃ by over half.", "We haven't compared a gradient at Pb with measurement, so the known error doesn't cover it.", "The gradients are those of the magnetic state, whose order, uneven filling of the orbitals or slight distortion can give a site a gradient or an asymmetry that the structure's symmetry forbids. Where it makes a site's atoms differ, the largest is given. An NQR line leaves out the hyperfine field of that order, which would split it.", "The remaining notes are on the crystal's structure and ground state.", "With spin–orbit coupling a gap in r²SCAN+U is usually too narrow, so it needn't be nearer the real one than the gap without.", "r²SCAN+U can choose the wrong magnetic order, or give one to a crystal that really has none."], "caution": "Some of these results are doubtful; see the notes after them.", "values": {"sites": {"Pb": {"Vzz_1e21_V_per_m2": -15.0, "asymmetry": 0.21}, "Pu": {"Vzz_1e21_V_per_m2": null}, "O1": {"Vzz_1e21_V_per_m2": -2.56, "asymmetry": 0.21, "Vzz_axis": "along a", "isotope": "17O", "quadrupole_coupling_size_MHz": 1.58, "highest_NQR_line_MHz": 0.47}, "O2": {"Vzz_1e21_V_per_m2": 1.0, "asymmetry": 0.82, "Vzz_axis": "along c", "isotope": "17O", "quadrupole_coupling_size_MHz": 0.621, "highest_NQR_line_MHz": 0.169}, "O3": {"Vzz_1e21_V_per_m2": 5.32, "asymmetry": 0.21, "Vzz_axis": "towards a neighbouring Pu", "isotope": "17O", "quadrupole_coupling_size_MHz": 3.29, "highest_NQR_line_MHz": 0.98}}}, "structure": {"cell": {"a": 5.401, "b": 8.012, "c": 8.248}, "sites": [["Pb", "4d", 0.4794, 0.2025, 0.25], ["Pu", "4a", 0, 0, 0], ["O", "4c", 0.1737, 0.25, 0], ["O", "4d", 0.138, 0.5366, 0.25], ["O", "8e", 0.2932, 0.583, 0.5808]], "relaxed_in": "r²SCAN+U (U = 1 eV on Pu)", "starting_structure": "a guess, made by putting other elements into another crystal's structure, and relaxing or resizing it with learned potentials"}, "ground_state": {"method": "r²SCAN+U", "program": "dft", "energy_above_hull_meV_per_atom": 112, "magnetic_order": "ferromagnetic"}, "notes_on_the_results": {"notes": ["In 10²¹ V/m², Vzz comes out as +85.6 (asymmetry 0.15) at Pu. That isn't given as a value, since the f shell may be partly filled, and this calculation can't be relied on for which of its orbitals are filled.", "By Löwdin's projections, O1's p orbital along the axis of Vzz holds 1.65 electrons, and the two across it 1.57 each on average; O2's p orbital along the axis of Vzz holds 1.57 electrons, and the two across it 1.62 each on average; O3's p orbital along the axis of Vzz holds 1.44 electrons, and the two across it 1.58 each on average. These counts move charge from anions to cations, so they compare only between sites with like neighbours, and to about 0.03 electron. In our tests an imbalance of under 0.2 electron followed the gradient poorly.", "Where the asymmetry is near 1, Vzz's sign and axis say little.", "The remaining notes are on the crystal's structure and ground state.", "The ground state's moments on plutonium are the spins alone, without the orbital moments that spin–orbit coupling brings. The real moments on plutonium, and their order, may be quite different, or they may vanish.", "The electrons with a U may settle in several states, and this is the lowest that a search found in this cell."]}, "run_times": {"this_property": ["r²SCAN+U single point with electric field gradients (24 atoms, 128 k-points, spin-polarised): 96 s on 16 vCPUs (Intel Xeon).", "r²SCAN+U single point (24 atoms, 128 k-points, spin-polarised): 42 s on 16 vCPUs (AMD EPYC).", "Together these used 37 vCPU-minutes."]}}